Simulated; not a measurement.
{"formula": "Y3BiO7", "space_group": "P-1", "property": "point defect", "of": {"defect": "N on O's site", "site": ["O", "2i", 0.2964, 0.0712, 0.5145]}, "method": {"name": "r²SCAN supercell at one k-point, searched from several starting structures in PBEsol, corrected for its size, and set against HSE06's band edges", "program": "VASP 6.6.1, with our DFT code for the band edges and the permittivity, and pydefect 0.10.1 for the correction", "known_error": "Twenty-four acceptors' levels were 0.26 eV from measured ones on average, and mostly too deep; formation energies were 0.5 eV off for Schottky and Frenkel pairs, nearly all in halides, and a like calculation of neutral oxygen vacancies was 0.8 eV off."}, "notes": ["No charge more positive than +3 was calculated, though it may reach one, so a level may be missing, and the formation energy too high. Only the nearest neighbours are listed, so longer bonds may be left out. In such a compound of Bi, HSE06's gap may be too wide as well as too narrow, and the levels' depths err with it. The edges' error also passes into the formation energies of charged states, and of those with a shallow or localised carrier.", "The remaining notes are on the crystal's structure and ground state.", "The gap in r²SCAN is typically 20 to 30% too narrow, by our tests."], "caution": "Some of these results are doubtful; see the notes after them.", "values": {"host_band_gap_eV": 3.05, "stable_charges": null, "transition_levels": [{"charges": "+3/+1", "above_valence_band_eV": 1.19, "below_conduction_band_eV": 1.86}, {"charges": "+1/0", "above_valence_band_eV": null, "below_conduction_band_eV": null}, {"charges": "0/-1", "above_valence_band_eV": null, "below_conduction_band_eV": null}], "formation_energy_with_fermi_level_at_valence_band_top_eV": {"+3": 0.73, "+2": 1.93, "+1": 3.11, "0": null, "-1": 7.43}, "formation_energy_with_fermi_level_in_mid_gap_eV": null, "growth_for_these_energies": {"chemical_potentials_from_elements_at_0_K_eV": {"N": -1.03, "O": -0.62}, "in_equilibrium_with": ["N₂ gas at 1000 K and 1 bar", "solid Y₂O₃ from the Materials Project", "solid Y₃Bi₅O₁₂ (structure by analogy)"]}, "unpaired_electrons": {"+3": 0, "+1": 0, "0": 1, "-1": 0}}, "structure": {"cell": {"a": 6.497, "b": 6.488, "c": 7.643, "alpha": 73.1, "beta": 89.69, "gamma": 81.3}, "sites": [["Y", "2i", 0.2651, 0.4768, 0.3869], ["Y", "2i", 0.271, 0.4629, 0.8827], ["Y", "2i", 0.462, 0.9944, 0.2516], ["Bi", "1a", 0, 0, 0], ["Bi", "1b", 0, 0, 0.5], ["O", "2i", 0.0672, 0.6517, 0.6206], ["O", "2i", 0.0741, 0.6708, 0.0366], ["O", "2i", 0.1209, 0.9013, 0.2754], ["O", "2i", 0.2964, 0.0712, 0.5145], ["O", "2i", 0.2996, 0.0759, 0.9517], ["O", "2i", 0.4436, 0.3515, 0.1671], ["O", "2i", 0.4545, 0.3624, 0.6555]], "relaxed_in": "r²SCAN", "starting_structure": "a guess, made by putting other elements into another crystal's structure, and relaxing or resizing it with learned potentials"}, "ground_state": {"method": "r²SCAN", "program": "our DFT code", "energy_above_hull_meV_per_atom": 0, "magnetic_order": "none"}, "notes_on_the_results": {"notes": ["Charges from +3 to −1 were calculated, in a supercell of 66 atoms whose images lie 9.9 Å apart. There, at one mean-value k-point, away from Γ, VASP relaxed 20 defect structures with PBEsol, and then, with r²SCAN, the best at each charge that the defect held. A relaxation stops, often at its first step in the second functional, once it is predicted to gain under 4 meV more in the first or 8 meV in the second, and that gain is counted. One that runs out of steps may have up to 50 meV left. The size correction (after Kumagai and Oba) uses a static permittivity of 15 to 21 by axis. Of three sites it is on the one that is lowest at a charge of −1, by 0.12 and 1.26 eV in PBEsol. Its other charges were started only there, and on another site its levels may differ. Of the seven sites that O has, only three were calculated.", "Aligned by the mean electrostatic potential, HSE06's valence-band top lies 0.74 eV below r²SCAN's, and its conduction-band bottom 0.25 eV above r²SCAN's, whose gap is 2.05 eV with the supercell's settings. These values leave out spin–orbit coupling, which widens the ground state's gap by 0.04 eV. Unless it is said below, a deep level stays put while those edges move, so its depth changes by that edge's shift.", "The level (+3/+1) takes more than one electron at once, but there the charge +2 lies 0.01 eV higher, so near that a negative U isn't shown.", "At a charge of −1, it has 1 O at 1.38 Å, 1 Bi at 2.21 Å and 3 Y at 2.33 to 2.61 Å, where O had 1 Bi at 2.06 Å and 3 Y at 2.29 to 2.50 Å, and lies 0.3 Å off the site, and one O atom has moved 1.2 Å towards the defect's site. At a charge of +1, it has 1 O at 1.38 Å, 1 Bi at 2.22 Å and 3 Y at 2.35 to 2.59 Å, where O had 1 Bi at 2.06 Å and 3 Y at 2.29 to 2.50 Å, and lies 0.3 Å off the site, and one O atom has moved 1.2 Å towards the defect's site. At a charge of +3, it has 2 O at 1.30 Å and 2 Y at 2.46 to 2.68 Å, where O had 1 Bi at 2.06 Å and 3 Y at 2.29 to 2.50 Å (of which 1 Y is now 2.60 Å away and 1 Bi is now 2.90 Å away), and lies 1.0 Å off the site, and one O atom has moved 1.1 Å towards the defect's site. At a charge of 0 the defect has the localised electron. 34% of its orbital is on one N, with 18% on one O and 10% on one Bi nearby. The N's bond to O, of 1.38 Å, lengthens by 0.02 Å.", "By these energies the crystal can't form from O₂ at 1000 K and 1 bar (−1.10 eV for O), so the growth that needs the least of that gas is taken, whether or not it is the best.", "Not every starting structure settled in the search for a distortion that traps an electron at a charge of +1, so a lower state at a charge of 0 may have been missed.", "These further numbers aren't settled. The distortion that traps the electron costs 0.98 eV, so that its light would peak at 1.18 eV.", "At a charge of 0 the electron is loosely trapped. In our tests such ones came out up to 1.1 eV deeper than in HSE06, so that charge's energy and levels aren't settled. That charge may be the lowest in mid-gap, so the energy there isn't settled.", "These numbers aren't settled, and are only for information. The charges that came out stable are +3, +1, 0 and −1. With the Fermi level at the valence-band top, the formation energy came out at 5.27 eV at a charge of 0. A localised carrier's energy is from an orbital of the distorted cell without it, and moves with its band edge from r²SCAN to HSE06. Counted from the valence-band top, the runs put the level (+1/0) at 2.16 eV and the level (0/−1) at 2.17 eV. In mid-gap the formation energy came out at 4.64 eV.", "The remaining notes are on the crystal's structure and ground state.", "Learned potentials relaxed some other structures of this formula and put them higher, and DFT didn't calculate them, so one may still be lower."]}, "run_times": {"this_property": ["Our DFT code, r²SCAN single point (22 atoms, 36 k-points): 11 s on 4 vCPUs (AMD EPYC).", "Our DFT code, HSE06 single point with band energies (22 atoms, 36 k-points, bands at 1 k-point): 3.3 min on 16 vCPUs (AMD EPYC).", "Our DFT code, r²SCAN single point with band energies (22 atoms, 75 k-points, bands at 4 k-points): 8 s on 16 vCPUs (AMD EPYC).", "Our DFT code, r²SCAN DFPT Γ-point phonons, permittivity and Born charges with their ground state (22 atoms, 60 k-points, further k-points of its own for the field's response): 93 s on 16 vCPUs (AMD EPYC).", "pydefect, finite-size charge corrections, 28 runs: 1 to 4 s each on 4 vCPUs (AMD EPYC), summing to 64 s.", "Its runs, timed or not, include those on the perfect crystal, and any on an element, but not those behind its hull of competing phases."]}}